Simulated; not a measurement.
{"formula": "ScTaIr6", "space_group": "P4/mmm", "property": "Mössbauer parameters", "of": {"nucleus": "193Ir"}, "method": {"name": "r²SCAN", "program": "dft", "known_error": "These runs use's own PAW data, which differ from the ground state's."}, "notes": ["Spin–orbit coupling is left out, which can move the gradients at and beside Ta and Ir. In our tests it moved some heavy elements' by next to nothing, and Bi's in Bi₂Se₃ by over half."], "structure": {"cell": {"a": 3.911, "c": 7.804}, "sites": [["Sc", "1a", 0, 0, 0], ["Ta", "1b", 0, 0, 0.5], ["Ir", "1c", 0.5, 0.5, 0], ["Ir", "1d", 0.5, 0.5, 0.5], ["Ir", "4i", 0, 0.5, 0.2556]], "relaxed_in": "r²SCAN", "starting_structure": "a guess, made by putting other elements into another crystal's structure, and relaxing or resizing it with learned potentials"}, "values": {"sites": {"Ir1": {"isomer_shift_mm_per_s": 0.55, "quadrupole_splitting_mm_per_s": -0.84, "Vzz_1e21_V_per_m2": -5.42, "asymmetry": 0, "Vzz_axis": "along c"}, "Ir2": {"isomer_shift_mm_per_s": 0.62, "quadrupole_splitting_mm_per_s": -0.2, "Vzz_1e21_V_per_m2": -1.28, "asymmetry": 0, "Vzz_axis": "along c"}, "Ir3": {"isomer_shift_mm_per_s": 0.61, "quadrupole_splitting_mm_per_s": -0.59, "Vzz_1e21_V_per_m2": -3.81, "asymmetry": 0.08, "Vzz_axis": "at right angles to c"}}, "mean_isomer_shift_mm_per_s": 0.6}, "ground_state": {"method": "r²SCAN", "program": "dft", "energy_above_hull_meV_per_atom": 0, "magnetic_order": "none"}, "notes_on_the_results": {"notes": ["The parameters are for atoms at rest. Velocities are for the γ ray of 73 keV. The splitting has the sign of eQVzz, for the ground level's tabulated quadrupole moment Q of +751 mb (Stone, IAEA, INDC(NDS)-0833, 2021). A site's number counts its element's sites in the structure's order.", "By Löwdin's projections in the DFT code, Ir1's d orbitals hold 7.95 electrons, and dxy + dx²−y² − (dxz + dyz)/2 − dz² is +0.14, with z along the axis of Vzz; Ir2's d orbitals hold 7.89 electrons, and dxy + dx²−y² − (dxz + dyz)/2 − dz² is +0.04, with z along the axis of Vzz; Ir3's d orbitals hold 7.91 electrons, and dxy + dx²−y² − (dxz + dyz)/2 − dz² is +0.08, with z along the axis of Vzz. These counts move charge from anions to cations, so they compare only between sites with like neighbours, and to about 0.03 electron. A positive imbalance makes Vzz more positive, but uneven p orbitals, which aren't counted, often outweigh it.", "The isomer shift is against Ir metal, from the density at the nucleus by a straight line that is fitted to the measured shifts of 7 sites. So few sites make the known error itself unsure, and five of them are complex ions, which we calculated in salts of our own choice."]}, "run_times": {"this_property": ["r²SCAN single point with electric field gradients (8 atoms, 3,150 k-points): 2.5 min on 4 vCPUs (Intel Xeon).", "r²SCAN single point with electric field gradients on a coarser k-mesh as a check (8 atoms, 1,536 k-points): 39 s on 4 vCPUs (Intel Xeon).", "r²SCAN single point (8 atoms, 810 k-points): 21 s on 4 vCPUs (AMD EPYC).", "Together these used 14 vCPU-minutes."]}}